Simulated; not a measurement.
{"formula": "Y3RhIr2Zn3", "space_group": "P-62m", "property": "orbital make-up of the electronic states", "method": {"name": "r²SCAN, with Löwdin's projections of the states", "program": "our DFT code", "known_error": "In our tests on 61 crystals, our DFT code and VASP agreed within 0.05 eV on a centre and 1 point on a share nine times in ten, but another choice of orbitals often changes a share by 10 to 60% of itself, and typically moves a centre by 0.1 eV, or by 0.3 for an early metal's d and 0.7 for a metal's p."}, "notes": ["Our DFT code projects the states on free atoms' orbitals, made orthogonal by Löwdin's method, and our own script averages over energy, so counts and shares are approximate.", "A shell's centre is the mean energy of the middle 80% of its filled states, over all its element's atoms, and its marks are the means around their 10% and 90% points. Its count includes its share of the bonds, so a formally empty shell has one too.", "In our tests against measurement (in arXiv:1505.05245 and arXiv:2007.11150), r²SCAN put the d states of Zn and Cd 1.6 to 3.2 eV too high.", "Energies are from the Fermi level, and states are counted down to −12 eV, or −17 for Y 4d and Zn 3d. A shell may have gaps between its marks, so its centre is a mean and needn't be a level. Weight in a distant band can pull a mark far out, and the centre too.", "Densities of states are of both spins, and are converged to about 5%, except beside narrow peaks and in dips. Those at the Fermi level are averaged over about 0.1 eV, so beside a steep edge they take in its tail.", "The rest of the states lies in shells that aren't named, such as most elements' outer s, or in no orbital, as between the atoms. Most metals' empty p shells aren't projected on, so their neighbours' counts and shares take in part of that weight.", "The d shell of Y is wide enough to take in part of the neighbours' states, so its weight in the filled states and at the Fermi level can be too high.", "These states are calculated without spin–orbit coupling, which would split Ir 5d."], "values": {"filled_shells": {"Y 4d": {"electrons_per_atom": 2.2, "centre_eV": -2.83, "lower_mark_eV": -5.3, "upper_mark_eV": -0.7}, "Rh 4d": {"electrons_per_atom": 8.8, "centre_eV": -2.3, "lower_mark_eV": -4.0, "upper_mark_eV": -1.3}, "Ir 5d": {"electrons_per_atom": 8.3, "centre_eV": -2.51, "lower_mark_eV": -3.8, "upper_mark_eV": -1.5}, "Zn 3d": {"electrons_per_atom": 10.0, "centre_eV": -7.26, "lower_mark_eV": -7.4, "upper_mark_eV": -7.1}}, "states_at_the_fermi_level_per_eV_per_atom": 0.43, "mean_states_per_eV_per_atom_in_ranges_from_the_fermi_level": {"−1.5 to 0 eV": 0.42, "−0.3 to 0 eV": 0.36, "0 to 0.3 eV": 0.59, "0 to 1.5 eV": 0.64}, "shares_at_the_fermi_level_percent": {"Y 4d": 39, "Ir 5d": 17, "Rh 4d": 6, "Zn 3d": 1, "the rest": 37}, "states_at_the_fermi_level_per_eV_per_atom_of_its_element": {"Y 4d": 0.5, "Rh 4d": 0.25, "Ir 5d": 0.33, "Zn 3d": 0.009}}, "structure": {"cell": {"a": 7.076, "c": 3.905}, "sites": [["Y", "3f", 0.4075, 0, 0], ["Rh", "1a", 0, 0, 0], ["Ir", "2d", "1/3", "2/3", 0.5], ["Zn", "3g", 0.7548, 0, 0.5]], "relaxed_in": "r²SCAN", "starting_structure": "a calculated one from the Open Quantum Materials Database"}, "ground_state": {"method": "r²SCAN", "program": "our DFT code", "energy_above_hull_meV_per_atom": 7, "magnetic_order": "none"}, "notes_on_the_results": {"notes": ["Within 1.5 eV of the Fermi level the density of states, per eV and atom and averaged over about 0.1 eV, is highest (0.75) at +0.55 eV. Within 1.5 eV of the Fermi level it is lowest (0.24) at −0.35 eV."]}, "run_times": {"this_property": ["Our DFT code, r²SCAN single point with density of states (9 atoms, 324 k-points, 2,057-point k-mesh for the density of states): 37 s on 16 vCPUs (AMD EPYC)."]}}